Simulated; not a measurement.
{"material": "amorphous BaSiO₃ on Si", "family": "amorphous insulators on silicon, germanium and other cubic channels", "design": {"channel": "Si", "host": "Ba", "guest": "Si", "share": 0.5, "nitrogen": 0}, "what": "one cell of amorphous BaSiO₃", "formula": "Ba21O63Si21", "method": "Quenched from the melt with the learned potential PET-MAD, which also gave the vibrations, and relaxed with its cell in r²SCAN (our DFT code). The gap with vibrations is from one snapshot, so its difference from the gap at rest is noisy. A gap is at Γ. It passes over one filled level for every 20 anions, and up to as many empty ones that are spread over fewer than ten atoms. The optical permittivity is from r²SCAN in VASP.", "check_against_measurements": {"summary": "This method failed its check, against internal photoemission from one group on 12 channels and photoemission from seven groups on silicon. Between channels, a change in the insulator's conduction edge over the channel's valence edge was 0.68 eV off (root mean square), where 0.5 was allowed and predicting no change gives 0.70. A change of insulator was 0.69 eV off for electrons, against 0.64, and 0.87 for holes, against 0.92. Without silica, both were about twice as far off as predicting no change. Against internal photoemission, the conduction edges of insulators other than silica lay 0.5 eV too low on silicon, on average, and 0.5 eV too high on germanium. Barriers for holes were 0.7 eV too high on average, and Al₂O₃'s and HfO₂'s on silicon 0.9 to 2.3 eV too high. Nine of the alloy channels weren't compared, SiGe among them. The channel's gap, which the barrier for electrons subtracts, is unchecked, as are the density, the permittivity and the bonds.", "properties": {}}, "caveats": ["By our own rule, a cell is partly crystallised if its cations' strongest Bragg peak is over half a perfect crystal's. Glassy ones have 0.15 to 0.4 of it, and some lie between.", "The hybrid's gaps of these glasses can miss those of real films by about 2 eV either way. Silica's is 9.9 eV against a measured 8.9 (Afanas'ev and Stesmans, 2000)."], "quench_ps": 13.8, "partly_crystallised": false, "density_g_cm3": 4.028, "optical_permittivity_zz": 2.68, "gap_ev": {"r2scan": 4.307, "hse06": 5.303, "dielectric_dependent_pbe0": 7.19, "dielectric_dependent_pbe0_with_vibrations": 6.925}, "cations": {"Ba": {"anions_around": 6.143, "median_bond_angstrom": 2.725}, "Si": {"anions_around": 4.0, "median_bond_angstrom": 1.633}}, "largest_force_left_ev_angstrom": 0.046, "structure_from_learned_potential": {"lattice_angstrom": [[12.253, 0.0, 0.0], [0.0, 12.253, 0.0], [0.0, 0.0, 12.253]], "sites_fractional": [["O", 0.248, 0.4788, 0.1904], ["O", 0.8329, 0.141, 0.7396], ["O", 0.0033, 0.8483, 0.2146], ["O", 0.0829, 0.0465, 0.1835], ["O", 0.3417, 0.224, 0.9673], ["O", 0.5242, 0.0044, 0.6618], ["Si", 0.3395, 0.093, 0.9518], ["Si", 0.2961, 0.484, 0.3119], ["Si", 0.9768, 0.9728, 0.1611], ["O", 0.3894, 0.0171, 0.047], ["Ba", 0.765, 0.5165, 0.666], ["O", 0.0095, 0.4742, 0.7819], ["O", 0.0516, 0.2664, 0.8342], ["Si", 0.7601, 0.247, 0.7766], ["Si", 0.7406, 0.0653, 0.234], ["O", 0.4344, 0.0018, 0.4632], ["Ba", 0.1024, 0.8776, 0.9027], ["Si", 0.4253, 0.5722, 0.7092], ["O", 0.6975, 0.7252, 0.5885], ["O", 0.8475, 0.3465, 0.8051], ["Ba", 0.6303, 0.7955, 0.78], ["Ba", 0.4002, 0.7817, 0.0181], ["Ba", 0.0914, 0.1893, 0.0328], ["O", 0.5085, 0.595, 0.0475], ["O", 0.9141, 0.6736, 0.8029], ["O", 0.1905, 0.8091, 0.6945], ["Ba", 0.0858, 0.462, 0.5176], ["O", 0.068, 0.6976, 0.444], ["O", 0.1138, 0.673, 0.2402], ["O", 0.8079, 0.9691, 0.6155], ["Ba", 0.8772, 0.7011, 0.3338], ["O", 0.5354, 0.743, 0.4452], ["O", 0.0792, 0.627, 0.6611], ["O", 0.9858, 0.1662, 0.3671], ["Si", 0.9716, 0.3659, 0.8542], ["O", 0.7113, 0.1591, 0.1466], ["Ba", 0.4085, 0.3729, 0.0962], ["O", 0.3291, 0.225, 0.235], ["O", 0.2435, 0.804, 0.3614], ["Ba", 0.1308, 0.1215, 0.7141], ["O", 0.8132, 0.5144, 0.2656], ["O", 0.6928, 0.2954, 0.6736], ["O", 0.2515, 0.3743, 0.3831], ["Si", 0.8412, 0.0034, 0.7407], ["Ba", 0.7616, 0.3393, 0.0602], ["Ba", 0.2884, 0.9882, 0.244], ["Ba", 0.5286, 0.3599, 0.4706], ["O", 0.4458, 0.1971, 0.5793], ["O", 0.0127, 0.697, 0.0599], ["O", 0.5591, 0.4193, 0.9386], ["Si", 0.1688, 0.6978, 0.3608], ["O", 0.9583, 0.3775, 0.3468], ["Ba", 0.8201, 0.1852, 0.5157], ["Si", 0.5905, 0.6665, 0.5366], ["O", 0.9709, 0.9751, 0.7588], ["O", 0.9609, 0.396, 0.9806], ["O", 0.2015, 0.1608, 0.3962], ["O", 0.4426, 0.4532, 0.6628], ["O", 0.2982, 0.6171, 0.6873], ["O", 0.618, 0.5455, 0.4975], ["O", 0.2428, 0.5848, 0.3853], ["O", 0.1375, 0.6518, 0.8431], ["Si", 0.6261, 0.8429, 0.1563], ["Ba", 0.6445, 0.9287, 0.4676], ["O", 0.3316, 0.021, 0.6592], ["O", 0.9568, 0.9538, 0.032], ["O", 0.4991, 0.6635, 0.6415], ["O", 0.5068, 0.8054, 0.1977], ["Si", 0.0835, 0.1486, 0.4604], ["O", 0.4309, 0.078, 0.8455], ["Ba", 0.8286, 0.7739, 0.9863], ["Si", 0.553, 0.5514, 0.9303], ["O", 0.7242, 0.7629, 0.1983], ["Si", 0.4325, 0.0696, 0.5737], ["O", 0.6876, 0.2224, 0.882], ["O", 0.0742, 0.0326, 0.518], ["O", 0.6257, 0.8472, 0.0221], ["Si", 0.0861, 0.7652, 0.1451], ["Si", 0.9889, 0.2652, 0.278], ["O", 0.4249, 0.8641, 0.8029], ["O", 0.9259, 0.2611, 0.1669], ["Ba", 0.4923, 0.2874, 0.7841], ["O", 0.1185, 0.2852, 0.2435], ["Si", 0.0211, 0.6056, 0.7845], ["O", 0.8625, 0.0099, 0.2198], ["O", 0.2208, 0.0529, 0.9075], ["O", 0.651, 0.9667, 0.2033], ["O", 0.6611, 0.6089, 0.8792], ["O", 0.4503, 0.5866, 0.8395], ["Ba", 0.999, 0.8525, 0.5827], ["Ba", 0.6206, 0.0531, 0.9866], ["Si", 0.8365, 0.4421, 0.3756], ["Ba", 0.3503, 0.8142, 0.5353], ["O", 0.8783, 0.5204, 0.476], ["Ba", 0.0428, 0.4936, 0.1409], ["Si", 0.424, 0.9825, 0.7533], ["O", 0.4265, 0.4759, 0.3126], ["O", 0.7459, 0.3545, 0.409], ["O", 0.7634, 0.9504, 0.8334], ["Si", 0.1892, 0.6828, 0.7201], ["Ba", 0.575, 0.6149, 0.2643], ["O", 0.1933, 0.8218, 0.0966], ["Si", 0.233, 0.2602, 0.3121], ["O", 0.0677, 0.2475, 0.5464], ["O", 0.7229, 0.0892, 0.3618]]}, "structure_after_r2scan": {"lattice_angstrom": [[11.92, 0.528, 0.07], [0.528, 12.834, 0.072], [0.07, 0.072, 12.099]], "sites_fractional": [["O", 0.2312, 0.4699, 0.1972], ["O", 0.8538, 0.1383, 0.7196], ["O", 0.0176, 0.861, 0.1951], ["O", 0.9941, 0.0124, 0.0393], ["O", 0.3606, 0.2407, 0.9637], ["O", 0.5551, 0.0607, 0.6547], ["Si", 0.3701, 0.1155, 0.9518], ["Si", 0.2718, 0.4765, 0.322], ["Si", 0.9283, 0.9393, 0.123], ["O", 0.4163, 0.0449, 0.0541], ["Ba", 0.7368, 0.5006, 0.6833], ["O", 0.9981, 0.4709, 0.7705], ["O", 0.0653, 0.2785, 0.8556], ["Si", 0.775, 0.2413, 0.7644], ["Si", 0.7239, 0.0577, 0.2304], ["O", 0.448, 0.032, 0.4725], ["Ba", 0.0212, 0.8399, 0.8965], ["Si", 0.4404, 0.5825, 0.7239], ["O", 0.6958, 0.7287, 0.5834], ["O", 0.8577, 0.3352, 0.7909], ["Ba", 0.6668, 0.7811, 0.7954], ["Ba", 0.3724, 0.85, 0.9912], ["Ba", 0.1036, 0.166, 0.0359], ["O", 0.5224, 0.5878, 0.0681], ["O", 0.901, 0.6679, 0.8068], ["O", 0.1902, 0.7878, 0.7179], ["Ba", 0.0719, 0.4335, 0.5365], ["O", 0.0136, 0.6953, 0.4067], ["O", 0.173, 0.7072, 0.2462], ["O", 0.8357, 0.9874, 0.5765], ["Ba", 0.8087, 0.6727, 0.3831], ["O", 0.5111, 0.7818, 0.4681], ["O", 0.0779, 0.6225, 0.6565], ["O", 0.0185, 0.1464, 0.3628], ["Si", 0.9686, 0.3717, 0.8564], ["O", 0.6903, 0.1494, 0.1425], ["Ba", 0.4077, 0.3908, 0.0961], ["O", 0.3599, 0.248, 0.2419], ["O", 0.2134, 0.7604, 0.4527], ["Ba", 0.1277, 0.1157, 0.7304], ["O", 0.8321, 0.5047, 0.2638], ["O", 0.7003, 0.2926, 0.6634], ["O", 0.2403, 0.3672, 0.3898], ["Si", 0.8592, 0.0068, 0.707], ["Ba", 0.7528, 0.3213, 0.0628], ["Ba", 0.4389, 0.0542, 0.2594], ["Ba", 0.534, 0.3901, 0.4716], ["O", 0.4422, 0.2337, 0.5651], ["O", 0.01, 0.6772, 0.1008], ["O", 0.5636, 0.4234, 0.9409], ["Si", 0.1457, 0.6865, 0.3773], ["O", 0.9598, 0.3491, 0.3571], ["Ba", 0.8179, 0.1832, 0.4896], ["Si", 0.5761, 0.6903, 0.5413], ["O", 0.9897, 0.9685, 0.7321], ["O", 0.9312, 0.4169, 0.9752], ["O", 0.2351, 0.1594, 0.3931], ["O", 0.4998, 0.4742, 0.6812], ["O", 0.3043, 0.596, 0.698], ["O", 0.5994, 0.5834, 0.4743], ["O", 0.1945, 0.5613, 0.3974], ["O", 0.1264, 0.6263, 0.8448], ["Si", 0.6022, 0.8471, 0.155], ["Ba", 0.6517, 0.9326, 0.4889], ["O", 0.3553, 0.0671, 0.6711], ["O", 0.8505, 0.8716, 0.0471], ["O", 0.4995, 0.6778, 0.6581], ["O", 0.4695, 0.8514, 0.1888], ["Si", 0.1187, 0.1347, 0.4615], ["O", 0.4758, 0.0922, 0.8555], ["Ba", 0.792, 0.6774, 0.0523], ["Si", 0.5568, 0.5511, 0.9441], ["O", 0.6736, 0.7539, 0.2233], ["Si", 0.4453, 0.1114, 0.5725], ["O", 0.7063, 0.2158, 0.8745], ["O", 0.1363, 0.0215, 0.5171], ["O", 0.6151, 0.8345, 0.0213], ["Si", 0.096, 0.7594, 0.1439], ["Si", 0.0035, 0.249, 0.2796], ["O", 0.471, 0.8983, 0.7728], ["O", 0.9331, 0.2453, 0.1711], ["Ba", 0.5015, 0.2953, 0.789], ["O", 0.1333, 0.2691, 0.2379], ["Si", 0.0116, 0.5964, 0.7781], ["O", 0.8529, 0.0059, 0.2175], ["O", 0.2593, 0.0675, 0.904], ["O", 0.643, 0.9617, 0.1958], ["O", 0.6706, 0.5944, 0.8907], ["O", 0.4532, 0.6, 0.8566], ["Ba", 0.0283, 0.8563, 0.5473], ["Ba", 0.6809, 0.0272, 0.9688], ["Si", 0.835, 0.425, 0.3696], ["Ba", 0.3327, 0.8664, 0.5677], ["O", 0.8577, 0.4847, 0.4854], ["Ba", 0.0285, 0.4854, 0.1472], ["Si", 0.4649, 0.0195, 0.7486], ["O", 0.4043, 0.4851, 0.3262], ["O", 0.7348, 0.35, 0.3785], ["O", 0.7746, 0.9513, 0.7881], ["Si", 0.1878, 0.665, 0.7267], ["Ba", 0.4756, 0.6664, 0.2778], ["O", 0.1774, 0.7984, 0.0476], ["Si", 0.2491, 0.2614, 0.3142], ["O", 0.0816, 0.226, 0.5482], ["O", 0.6936, 0.0835, 0.3573]]}, "run_times": ["r²SCAN and HSE06 on the channel's crystal in our DFT code (8 atoms): 26 s on 16 vCPUs (Intel Xeon).", "melt, quench and vibrations of the glass with PET-MAD, 6 runs (105 atoms): 1,019 to 1,570 s each on 4 vCPUs (AMD EPYC, Intel Xeon).", "r²SCAN relaxation of the glass in our DFT code, 6 runs (105 atoms): 133 to 418 s each on 16 vCPUs (AMD EPYC).", "levels of the glass in our DFT code, once with HSE06 and twice with dielectric-dependent PBE0, 6 runs (105 atoms): 228 to 705 s each on 16 vCPUs (AMD EPYC, Intel Xeon).", "melt and quench of the insulator on the channel with PET-MAD, 10 runs (219 atoms): 953 to 1,199 s each on 16 vCPUs (AMD EPYC, Intel Xeon).", "r²SCAN relaxation of the stack in our DFT code, 10 runs (219 atoms): 134 to 570 s each on 16 vCPUs (AMD EPYC, Intel Xeon)."]}